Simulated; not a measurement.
{"formula": "CdSiAs2", "space_group": "I-42d", "property": "relaxed structure and ground state", "method": {"name": "LDA", "program": "dft", "in_general": "The crystal is relaxed with density functional theory in a plane-wave PAW code, using LDA, the local density approximation, with spin. DFT starts from a learned potential's guess (PET-MAD or PET-OMat) where that lies near the starting structure, and from the starting structure too where the guess goes far. A few collinear magnetic orders are tried wherever a moment survives, and the relaxation keeps the starting symmetry unless such an order lowers it. All this is at 0 K, for perfectly ordered crystals, without zero-point energy, spin–orbit coupling, a Hubbard U or long-range dispersion forces.", "caveats": ["Its PAW files were made for PBE, and in tests two programs' LDA formation energies typically differed by 0.01 eV per atom, and by 0.02 in oxides."]}, "structure": {"cell": {"a": 5.809, "c": 10.905}, "sites": [["Cd", "4a", 0, 0, 0], ["Si", "4b", 0, 0, 0.5], ["As", "8d", 0.2856, 0.25, 0.125]], "relaxed_in": "LDA", "starting_structure": "a calculated one from the Materials Project", "before_relaxation": {"space_group": "I-42d", "cell": {"a": 5.915, "c": 10.983}, "sites": [["Cd", "4a", 0, 0, 0], ["Si", "4b", 0, 0, 0.5], ["As", "8d", 0.2907, 0.25, 0.125]]}}, "values": {"volume_Å3_per_atom": 23.0, "density_g_per_cm3": 5.24, "formation_energy_eV_per_atom": -0.106, "band_gap_eV": 0.65, "least_direct_gap_eV": 0.65, "magnetic_order": "none"}, "notes_on_the_results": {"notes": ["Relaxed CdSiAs₂: space group I-42d, 8 atoms in the primitive cell, 23.00 Å³ per atom, 5.24 g/cm³", "Neighbours: Cd has 4 As at 2.59 Å [CdAs₄ tetrahedron, angles 106 to 117°]. Si has 4 As at 2.35 Å [SiAs₄ tetrahedron]. As has 2 Si at 2.35 Å (116° apart) and 2 Cd at 2.59 Å. The shortest Cd–Cd distance is 3.98 Å, Cd–Si 3.98 Å and Si–Si 3.98 Å.", "Formation energy: −0.106 eV per atom, from hcp Cd (space group P6_3/mmc), Si (space group Fd-3m) and grey As (space group R-3m).", "Magnetism: no moments survive from a start with parallel spins.", "Band gap (LDA): 0.65 eV, direct, at Γ."]}, "run_times": {"this_calculation": ["LDA single point, 3 runs (8 atoms): from 10 s (200 k-points) to 16 s (256 k-points) on 4 vCPUs (AMD EPYC), summing to 39 s.", "LDA relaxation (8 atoms, 5×5×5 k-mesh, 5 steps): 15 s on 4 vCPUs (AMD EPYC).", "LDA single point with band energies, 2 runs (8 atoms, 147 k-points): 7 s (bands at 3 k-points) and 16 s (bands at 70 k-points) on 4 vCPUs (AMD EPYC).", "Together these used 5.1 vCPU-minutes."]}}